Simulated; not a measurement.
{"formula": "RaPb4Se5", "space_group": "Immm", "property": "electric field gradients and quadrupole couplings", "method": {"name": "r²SCAN+rVV10", "program": "dft", "known_error": "In our tests on 74 crystals, 83 quadrupole couplings of various elements lay typically 10% from the measured ones, and within 25% four times in five, though small ones can be far off."}, "notes": ["The gradients are for atoms at rest. Vzz is the tensor's principal value of largest size. A site's number counts its element's sites in the structure's order.", "Spin–orbit coupling is left out, which can move the gradients at and beside Pb. In our tests it moved some heavy elements' by next to nothing, and Bi's in Bi₂Se₃ by over half.", "We haven't compared a gradient at Ra, Pb1 and Pb2 with measurement, so the known error doesn't cover it.", "The remaining notes are on the crystal's structure and ground state.", "Nearly all the compounds of Ra from which the hull is built are copies of like elements' compounds, so a missing competing phase is likelier than usual.", "Without spin–orbit coupling, the gap in r²SCAN+rVV10 of a compound of Pb, Bi or Po can be far wider than the real one, as it is in PbTe and Bi₂Te₃.", "With spin–orbit coupling a gap in r²SCAN+rVV10 is usually too narrow, so it needn't be nearer the real one than the gap without."], "structure": {"cell": {"a": 4.417, "b": 6.303, "c": 22.273}, "sites": [["Ra", "2a", 0, 0, 0], ["Pb", "4i", 0, 0, 0.2035], ["Pb", "4i", 0, 0, 0.3971], ["Se", "2d", 0.5, 0, 0.5], ["Se", "4j", 0.5, 0, 0.1106], ["Se", "4j", 0.5, 0, 0.3031]], "relaxed_in": "r²SCAN+rVV10", "starting_structure": "a guess, made by putting other elements into another crystal's structure, with its cell estimated from like compounds, by learned potentials and a fit to DFT's volumes"}, "values": {"sites": {"Ra": {"Vzz_1e21_V_per_m2": -21.6, "asymmetry": 0.76}, "Pb1": {"Vzz_1e21_V_per_m2": 6.52, "asymmetry": 0.13, "Vzz_axis": "along b (towards a neighbouring Se)"}, "Pb2": {"Vzz_1e21_V_per_m2": 6.72, "asymmetry": 0.03, "Vzz_axis": "along b (towards a neighbouring Se)"}, "Se1": {"Vzz_1e21_V_per_m2": -19.8, "asymmetry": 0.08}, "Se2": {"Vzz_1e21_V_per_m2": 8.24, "asymmetry": 0.08}, "Se3": {"Vzz_1e21_V_per_m2": -1.28, "asymmetry": 0.63}}}, "ground_state": {"method": "r²SCAN+rVV10", "program": "dft", "energy_above_hull_meV_per_atom": 28, "magnetic_order": "none"}, "notes_on_the_results": {"notes": ["By Löwdin's projections, Pb1's p orbital along the axis of Vzz holds 0.51 electrons, and the two across it 0.53 each on average; Pb2's p orbital along the axis of Vzz holds 0.51 electrons, and the two across it 0.53 each on average. These counts move charge from anions to cations, so they compare only between sites with like neighbours, and to about 0.03 electron. In our tests an imbalance of under 0.2 electron followed the gradient poorly."]}, "run_times": {"this_property": ["r²SCAN+rVV10 single point with electric field gradients (10 atoms, 120 k-points): 63 s on 4 vCPUs (Intel Xeon).", "r²SCAN+rVV10 single point (10 atoms, 120 k-points): 82 s on 4 vCPUs (Intel Xeon).", "Together these used 9.7 vCPU-minutes."]}}